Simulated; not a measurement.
{"formula": "Sc5CSe4", "space_group": "I4/mmm", "property": "plasma frequency and Fermi velocity", "method": {"name": "r²SCAN", "program": "The DFT code and BoltzTraP2 26.3.1", "known_error": "In our tests on 28 metals, its plasma frequencies missed the measured ones by 13% in the median and were mostly too high, most of all in the magnets Fe and FeSn, at 1.7 and 2.6 times the measured."}, "notes": ["BoltzTraP2 interpolated the bands from 132 irreducible k-points. The sums over the Fermi surface are at 300 K, without spin–orbit coupling. The plasma frequency is Drude's, unscreened. All electrons are taken to have one mean free path λ, which isn't calculated. Correlations that make electrons heavier are left out."], "values": {"plasma_frequency_eV": 3.76, "rms_fermi_velocity_1e5_m_per_s": 5.19, "resistivity_times_mean_free_path_1e-16_ohm_m2": 18.7, "lowest_plasma_frequency_eV": 1.24, "highest_plasma_frequency_eV": 4.52, "resistivity_times_mean_free_path_along_best_axis_1e-16_ohm_m2": 13.1, "resistivity_times_mean_free_path_along_worst_axis_1e-16_ohm_m2": 121}, "structure": {"cell": {"a": 3.733, "c": 27.412}, "sites": [["Sc", "2a", 0, 0, 0], ["Sc", "4e", 0, 0, 0.2074], ["Sc", "4e", 0, 0, 0.4218], ["C", "2b", 0, 0, 0.5], ["Se", "4e", 0, 0, 0.0993], ["Se", "4e", 0, 0, 0.3069]], "relaxed_in": "r²SCAN", "starting_structure": "a calculated one from the Alexandria database"}, "ground_state": {"method": "r²SCAN", "program": "dft", "energy_above_hull_meV_per_atom": 88, "magnetic_order": "none"}, "notes_on_the_results": {"notes": ["The plasma frequency is 4.52 eV in the ab plane and 1.24 along c, with a root mean square of 3.76. On their own k-mesh, these sums have 0.38 states per eV and atom at the Fermi level.", "The resistivity times λ is 13.1 × 10⁻¹⁶ Ω m² in the ab plane and 121 along c, with a harmonic mean of 18.7.", "The remaining notes are on the crystal's structure and ground state.", "Another structure of this formula, one from OQMD in space group I4/m, lies 58 meV per atom below the crystal."]}, "run_times": {"this_property": ["r²SCAN single point with band energies (10 atoms, 256 k-points, bands at 51 k-points): 26 s on 4 vCPUs (Intel Xeon).", "r²SCAN single point with band energies, 2 runs (10 atoms, 256 k-points): 17 s (bands at 132 k-points) and 31 s (bands at 320 k-points) on 16 vCPUs (Intel Xeon).", "BoltzTraP2, band interpolation and Boltzmann transport, 2 runs (10 atoms, 6 bands): 5 s (51 irreducible k-points) and 5 s (132 irreducible k-points) on 4 vCPUs (Intel Xeon).", "Together these used 15 vCPU-minutes."]}}